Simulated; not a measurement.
{"formula": "C14H20Cl4N2O4U", "space_group": "P-1", "property": "refractive index and optical absorption", "method": {"name": "r²SCAN+rVV10 by independent particles, moved to HSE06's gap, without excitons, local fields, phonons or spin–orbit coupling", "program": "dft", "known_error": "In our tests on three crystals of molecules or rare-gas atoms the refractive index was 6 to 9% too high, partly because their relaxed cells are denser than the measured ones."}, "notes": ["The onsets rest on HSE06's gap, which is too narrow in such crystals, and leave out excitons, which lower a real edge and so take back much of that error, or reverse it. In our two tests, that gap lay 0.3 and 0.4 eV above the measured edge of absorption.", "Coordinates of k are in the reciprocal axes of the conventional cell.", "The remaining notes are on the crystal's structure and ground state.", "In a crystal of molecules, the gap in r²SCAN+rVV10 was typically 35 to 45% narrower than by G₀W₀ in our tests.", "With spin–orbit coupling a gap in r²SCAN+rVV10 is usually too narrow, so it needn't be nearer the real one than the gap without."], "caution": "Some of these results are doubtful; see the notes after them.", "values": {"refractive_index_at_long_wavelengths": 1.69, "electronic_permittivity": 2.87, "refractive_index_at_589_nm": 1.72, "refractive_index_at_589_nm_by_polarisation": {"at 42° from b": 1.61, "at 45° from c": 1.77, "at 48° from b": 1.78}, "birefringence_at_long_wavelengths": 0.149, "birefringence_at_589_nm": 0.165, "abbe_number": 36, "onset_of_direct_absorption_at_1_per_μm_eV": 4.24, "onset_above_band_gap_eV": 0.21, "onset_of_direct_absorption_at_10_per_μm_eV": 4.89, "direct_absorption_at_589_nm_per_μm": 0, "efficiency_of_an_ideal_solar_cell_0.5_μm_thick_by_direct_absorption_percent": 0.0}, "structure": {"cell": {"a": 7.626, "b": 8.494, "c": 9.11, "alpha": 63.63, "beta": 67.88, "gamma": 83.38}, "sites": [["N", "2i", 0.0365, 0.3415, 0.3179], ["H", "2i", 0.0186, 0.5663, 0.1066], ["H", "2i", 0.0958, 0.6367, 0.6053], ["H", "2i", 0.0613, 0.1179, 0.5272], ["H", "2i", 0.2152, 0.3402, 0.5781], ["H", "2i", 0.3218, 0.5179, 0.897], ["H", "2i", 0.3683, 0.0501, 0.3368], ["H", "2i", 0.3643, 0.4887, 0.3616], ["H", "2i", 0.4597, 0.7727, 0.5242], ["H", "2i", 0.498, 0.2515, 0.0166], ["H", "2i", 0.4905, 0.2557, 0.6706], ["U", "1a", 0, 0, 0], ["C", "2i", 0.1034, 0.4554, 0.1471], ["C", "2i", 0.1268, 0.1989, 0.3872], ["C", "2i", 0.2708, 0.4263, 0.0352], ["C", "2i", 0.295, 0.1645, 0.2807], ["C", "2i", 0.3449, 0.4258, 0.5018], ["C", "2i", 0.3673, 0.2786, 0.1023], ["C", "2i", 0.4864, 0.6769, 0.4699], ["O", "2i", 0.1578, 0.1861, 0.9099], ["O", "2i", 0.3196, 0.5594, 0.562], ["Cl", "2i", 0.1804, 0.8056, 0.2177], ["Cl", "2i", 0.2269, 0.8972, 0.7564]], "relaxed_in": "r²SCAN+rVV10", "starting_structure": "a measured one from the Crystallography Open Database"}, "ground_state": {"method": "r²SCAN+rVV10", "program": "dft", "energy_above_hull_meV_per_atom": 180, "magnetic_order": "none"}, "notes_on_the_results": {"notes": ["Every transition is moved up by 1.74 eV, which makes the least direct gap 4.02 eV, as in HSE06. That is also its band gap.", "The transition across r²SCAN+rVV10's least direct gap, at the zone-boundary point k = (0.5, 0.5, 0.5), is forbidden or nearly so: its Kane energy 2|p|²/m is under 0.01 eV. The first transition at that point whose mean Kane energy is 1 eV or more lies 2.17 eV higher.", "Some polarisation reaches 1 per μm at 4.22 eV, but from 4.34 to 4.74 eV none does, and only at 5.47 eV do they all. The first polarisation lies at 41° from a and the last at 10° from a, 48° apart. In between, the strongest absorption falls back to 0.00 per μm, at 4.41 eV.", "Up to 11 eV, the mean ε₂, smoothed by 0.1 eV, has 5 peaks, of which the lowest in energy and the most prominent are 1.6 at 5.0 eV, 2.4 at 7.4 eV, 1.9 at 8.5 eV and 1.8 at 9.6 eV.", "Local fields, which are strong in a molecule or a molecular ion, would lower the index most along its bonds, and can halve the birefringence, though they hardly changed a carbonate's. With an empty 5f shell, the real absorption can begin far under HSE06's gap. UO₃'s begins about 1 eV under it (Wei et al., Chem. Sci. 16, 6744, 2025), and uranyl salts absorb from 2.5 eV (Skrodzki et al., Sci. Rep. 8, 11629, 2018), though our HSE06 gives UO₂F₂ a gap of 5.0 eV. If p, d or f levels of uranium form a band edge, spin–orbit coupling mixes them, which can brighten a weak or forbidden transition, though not one that parity forbids, and can shrink the spread between polarisations. r²SCAN+rVV10 misplaces the f levels of uranium, so the transitions from or to them are unreliable.", "Spin–orbit coupling, which is left out, narrows the least direct gap by 0.27 eV, and may move the onsets by as much.", "A weaker band lies below the main absorption, and the onset at 1 per μm may be either's.", "A uranyl group also absorbs light from about 2.5 eV (Skrodzki et al., 2018, Sci. Rep. 8, 11629), by an excitation within the group, which a band gap leaves out."]}, "run_times": {"this_property": ["HSE06 single point with band energies (45 atoms, 3×3×3 k-mesh, bands at 7 k-points): 4.7 min on 32 vCPUs (Intel Xeon).", "r²SCAN+rVV10 single point with independent-particle optics (45 atoms, 36 k-points, 203 bands, k·p interpolation between the k-points): 20 s on 16 vCPUs (AMD EPYC).", "r²SCAN+rVV10 single point with independent-particle optics (45 atoms, 36 k-points, 1 k-point for the optics, 72 empty bands): 23 s on 16 vCPUs (AMD EPYC).", "Together these used 2.7 vCPU-hours."]}}